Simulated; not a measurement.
{"formula": "Sr2UO4", "space_group": "Pbam", "property": "orbital make-up of the electronic states", "method": {"name": "r²SCAN+U (U = 1 eV on uranium), with Löwdin's projections of the states", "program": "dft", "known_error": "We haven't tested it with a U on an f shell, and without a U another choice of orbitals often changes a share by 10 to 60% of itself, and typically moves a centre by 0.1 eV, or by 0.3 for an early metal's d and 0.7 for a metal's p."}, "notes": ["The DFT code projects the states on free atoms' orbitals, made orthogonal by Löwdin's method, and our own script averages over energy, so counts and shares are approximate.", "A shell's centre is the mean energy of the middle 80% of its filled states, over all its element's atoms, and its marks are the means around their 10% and 90% points. Its count includes its share of the bonds, so a formally empty shell has one too.", "What a shell has below the lowest energy that is counted, as in the 2s bands of N, O and F, is left out, so its count can be short.", "Energies are from the valence-band top, and states are counted down to −12 eV. A shell may have gaps between its marks, so its centre is a mean and needn't be a level. Weight in a distant band can pull a mark far out, and the centre too.", "The U lowers the filled states of the shell that it acts on and raises the empty ones, so these figures depend on its size.", "In reality the 5f states of U are much changed by spin–orbit coupling and by correlation, which are left out, so their figures are only a rough guide.", "The shares of the highest filled and the lowest empty state are means over any states that are degenerate with them. Those within 0.3 eV can differ, since a flatter band nearby can outweigh that state.", "The rest of the states lies in shells that aren't named, such as most elements' outer s, or in no orbital, as between the atoms. At the lowest empty state it is so large that the named shells are a poor description. Most metals' empty p shells aren't projected on, so their neighbours' counts and shares take in part of that weight.", "The empty d shell of Sr is projected on for the shares, and not for the counts.", "The d shells of Sr and U are wide enough to take in part of the neighbours' states, so their weight in the filled states can be too high.", "The remaining notes are on the crystal's structure and ground state.", "The ground state's moments on uranium are the spins alone, without the orbital moments that spin–orbit coupling brings. The real moments on uranium, and their order, may be quite different, or they may vanish.", "In our tests on UO₂, CeO₂ and CeF₃, the gap in r²SCAN+U was about 1 to 3 eV too narrow (against the measured gaps in Chen and Kaltsoyannis, J. Phys. Chem. C 126, 11426, 2022; Lukens et al., Chemical Science, 2023; and Itoh et al., Journal of Luminescence, 2009).", "With spin–orbit coupling a gap in r²SCAN+U is usually too narrow, so it needn't be nearer the real one than the gap without.", "r²SCAN+U can choose the wrong magnetic order, or give one to a crystal that really has none."], "caution": "The crystal's structure or ground state is in some doubt; see the notes after the results.", "values": {"filled_shells": {"U 6d": {"electrons_per_atom": 1.5, "centre_eV": -4.93, "lower_mark_eV": -5.5, "upper_mark_eV": -3.9}, "U 5f": {"electrons_per_atom": 2.8, "centre_eV": -1.32, "lower_mark_eV": -4.2, "upper_mark_eV": -0.1}, "O 2p": {"electrons_per_atom": 5.0, "centre_eV": -4.19, "lower_mark_eV": -5.2, "upper_mark_eV": -3.3}}, "shares_within_0.3_eV_of_the_valence_band_top_percent": {"U 5f": 89, "O 2p": 7, "Sr 4d": 1, "U 6d": 1, "the rest": 1}, "shares_within_0.3_eV_of_the_conduction_band_bottom_percent": {"Sr 4d": 31, "U 6d": 13, "U 5f": 11, "O 2p": 7, "the rest": 37}, "shares_of_the_highest_filled_state_percent": {"U 5f": 91, "O 2p": 8, "the rest": 1}, "shares_of_the_lowest_empty_state_percent": {"Sr 4d": 30, "U 6d": 14, "O 2p": 7, "the rest": 49}}, "structure": {"cell": {"a": 6.128, "b": 10.337, "c": 3.636}, "sites": [["Sr", "4g", 0.0633, 0.3212, 0], ["U", "2b", 0, 0, 0.5], ["O", "4g", 0.2274, 0.0449, 0], ["O", "4h", 0.1428, 0.8067, 0.5]], "relaxed_in": "r²SCAN+U (U = 1 eV on uranium)", "starting_structure": "a calculated one from the Alexandria database"}, "ground_state": {"method": "r²SCAN+U", "program": "dft", "energy_above_hull_meV_per_atom": 0, "magnetic_order": "antiferromagnetic"}, "notes_on_the_results": {"notes": ["The remaining notes are on the crystal's structure and ground state.", "The electrons with a U may settle in several states, and this is the lowest that a search found in this cell."]}, "run_times": {"this_property": ["r²SCAN+U single point with density of states, 2 runs (28 atoms, 63 k-points, 450-point k-mesh for the density of states, spin-polarised): 95 s to 1.7 min each on 16 vCPUs (AMD EPYC).", "Of these, the runs added for the analysis of the shells (methods run: r²SCAN+U) used 25 vCPU-minutes.", "Of these, the runs added for the analysis of the band edges (methods run: r²SCAN+U) used 27 vCPU-minutes.", "A calculation may also rest on runs that weren't added for it."]}}